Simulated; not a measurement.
{"formula": "WMo2Fe", "space_group": "Cmm2", "property": "electric field gradients and quadrupole couplings", "method": {"name": "r²SCAN", "program": "dft", "known_error": "In our tests on 74 crystals, none a known magnet or with a U, 83 quadrupole couplings lay typically 10% from the measured ones, but small ones can be far off, and in four salts with nearly degenerate d orbitals Fe's Mössbauer splittings were mostly 1.6 to 3 times too large."}, "notes": ["The gradients are for atoms at rest. Vzz is the tensor's principal value of largest size. A coupling is the size of eQVzz/h, for the isotope's tabulated quadrupole moment Q (Stone, IAEA, INDC(NDS)-0833, 2021). A site's number counts its element's sites in the structure's order.", "Spin–orbit coupling is left out, which can move the gradients at and beside W. In our tests it moved some heavy elements' by next to nothing, and Bi's in Bi₂Se₃ by over half.", "We haven't compared a gradient at W with measurement, so the known error doesn't cover it.", "The gradients are those of the magnetic state, whose order, uneven filling of the orbitals or slight distortion can give a site a gradient or an asymmetry that the structure's symmetry forbids. Where it makes a site's atoms differ, the largest is given. An NQR line leaves out the hyperfine field of that order, which would split it.", "The remaining notes are on the crystal's structure and ground state.", "r²SCAN puts the magnetic metals Cr, Fe and Co too low in energy beside many of their compounds, so one that has been made can seem unstable, most of all where that element is among its competing phases.", "r²SCAN can give a metal moments that are too large, or that the real one lacks, and can choose the wrong order."], "caution": "Some of these results are doubtful; see the notes after them.", "structure": {"cell": {"a": 3.148, "b": 4.342, "c": 8.673}, "sites": [["W", "2a", 0, 0, 0], ["Mo", "2a", 0, 0, 0.4805], ["Mo", "2b", 0, 0.5, 0.7398], ["Fe", "2b", 0, 0.5, 0.2403]], "relaxed_in": "r²SCAN", "starting_structure": "a calculated one from the Alexandria database"}, "values": {"sites": {"W": {"Vzz_1e21_V_per_m2": 6.53, "asymmetry": 0.06}, "Mo1": {"Vzz_1e21_V_per_m2": -1.12, "asymmetry": 0.24, "Vzz_axis": "along a", "isotope": "95Mo", "quadrupole_coupling_size_MHz": 0.596, "highest_NQR_line_MHz": 0.177}, "Mo2": {"Vzz_1e21_V_per_m2": 1.43, "asymmetry": 0.89, "Vzz_axis": "along b", "isotope": "95Mo", "quadrupole_coupling_size_MHz": 0.763, "highest_NQR_line_MHz": 0.206}, "Fe": {"Vzz_1e21_V_per_m2": -2.12, "asymmetry": 0.39}}}, "ground_state": {"method": "r²SCAN", "program": "dft", "energy_above_hull_meV_per_atom": 100, "magnetic_order": "antiferromagnetic"}, "notes_on_the_results": {"notes": ["At Mo2, a coarser mesh of k-points changes the gradient by 11%.", "By Löwdin's projections, Mo1's d orbitals hold 5.33 electrons, and dxy + dx²−y² − (dxz + dyz)/2 − dz² is −0.03, with z along the axis of Vzz; Mo2's d orbitals hold 5.25 electrons, and dxy + dx²−y² − (dxz + dyz)/2 − dz² is +0.01, with z along the axis of Vzz. These counts move charge from anions to cations, so they compare only between sites with like neighbours, and to about 0.03 electron. A positive imbalance makes Vzz more positive, but uneven p orbitals, which aren't counted, often outweigh it.", "At W and Fe, a coarser mesh of k-points may change the gradient by up to a quarter, or by 0.04 × 10²¹ V/m² where it is small.", "Where the asymmetry is near 1, Vzz's sign and axis say little."]}, "run_times": {"this_property": ["r²SCAN single point with electric field gradients, 2 runs (8 atoms, spin-polarised): 70 s (1,728 k-points) and 1.9 min (3,600 k-points) on 16 vCPUs (Intel Xeon).", "r²SCAN single point (8 atoms, 972 k-points, spin-polarised): 52 s on 16 vCPUs (Intel Xeon).", "Together these used 63 vCPU-minutes."]}}